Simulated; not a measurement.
{"formula": "NbMnRh2", "space_group": "Pmmn", "property": "magnetic ground state among collinear orders", "method": {"name": "r²SCAN", "program": "dft", "known_error": "On metals of V to Ni other than oxides and halides in our tests, it told rightly whether a magnet has a net moment or is an antiferromagnet in 82 of 96, made strong magnets' net moments 14% too large on average, and gave moments to 13 of 22 that have no magnetic order. Its competing phases and elements may have used any of our builds. Put on one zero, their energies agreed within 0.13 meV per atom in nine of ten, but about one magnetic run in fifty ended in another state."}, "notes": ["The moments are spins alone, and a site's is that within a sphere whose radius is about 0.4 of its atom's shortest bond.", "Plain r²SCAN's moments in the antiferromagnetic metals that we tested were about right where the measured ones are large, but 1 to 2 μB too high where those are about 2 μB or less. Plain r²SCAN also gives moments, small or large, to many metals that have no magnetic order."], "caution": "Some of these results are doubtful; see the notes after them.", "values": {"magnetic_order": "antiferromagnetic", "kind_of_order_is_decided_in_this_method": true, "net_moment_μB_per_formula_unit": 0.0, "site_moments_μB": {"Nb": [0.15, -0.15], "Mn": [3.81, -3.81], "Rh": [0.09, -0.09]}, "list_of_orders": [{"order": "spins opposed in half of the Mn–Mn pairs at 4.19 Å, none at 4.47 Å and half at 4.49 Å", "energy_meV_per_magnetic_atom": -15.6}, {"order": "the ground state's order (spins opposed in none of the Mn–Mn pairs at 4.19 Å, none at 4.47 Å and all at 4.49 Å)", "energy_meV_per_magnetic_atom": -11.1}, {"order": "spins opposed in all of the Mn–Mn pairs at 4.19 Å, none at 4.47 Å and all at 4.49 Å", "energy_meV_per_magnetic_atom": -9.9}, {"order": "parallel spins", "energy_meV_per_magnetic_atom": 0}]}, "structure": {"origin_choice": 2, "cell": {"a": 4.424, "b": 5.729, "c": 4.682}, "sites": [["Nb", "2a", 0.25, 0.25, 0.1866], ["Mn", "2b", 0.25, 0.75, 0.2107], ["Rh", "4e", 0.25, 0.002, 0.6905]], "relaxed_in": "r²SCAN", "starting_structure": "a calculated one from the Alexandria database"}, "ground_state": {"method": "r²SCAN", "program": "dft", "energy_above_hull_meV_per_atom": 0}, "notes_on_the_results": {"notes": ["By their coarse meshes of k-points, the list's energies can be several meV off.", "Spins are parallel out to 4.42 Å, and opposed in all of the Mn–Mn pairs at 4.52 Å and in all at 4.68 Å. The spins form (001) layers 2.0 to 2.7 Å apart, two up and two down.", "This is the lowest state found from ten collinear starts. The list's distances and energies, per Mn, are from rougher runs with fewer k-points, on the structure relaxed from parallel spins. With the two compared states relaxed and with the full k-points, this state lies 37 meV per Mn below parallel spins. The order that is lowest in the list ends 1.1 meV per Mn above this one. The list leaves out further states, from +7.6 up.", "This order ends lower than in the list, after a relaxation that strains the crystal by up to 2.0% and shifts atoms by up to 0.09 Å."]}}